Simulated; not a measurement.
{"formula": "AlNbVO6", "space_group": "P4_2nm", "property": "altermagnetism and spin splitting", "method": {"name": "r²SCAN+U (U = 1 eV on V)", "program": "dft", "known_error": "Its classing of a given order agreed with a second analysis for all 137 antiferromagnets in our tests, and r²SCAN overstated the largest splitting by 40% in the one metal that we set against photoemission (Yang et al., arXiv:2405.12575)."}, "notes": ["These values belong to the calculated collinear order, which may well not be the real one, and another order would have others.", "A mean splitting is over a k-mesh with points where symmetry allows no splitting, which in our tests made it typically 5% too low, and can hide most of a small one.", "The remaining notes are on the crystal's structure and ground state.", "r²SCAN+U can choose the wrong magnetic order, or give one to a crystal that really has none.", "A U can give moments to a compound with one d electron that really has none, as it does the metal SrVO₃, and VO₂, whose ions really pair."], "caution": "Some of these results are doubtful; see the notes after them.", "values": {"is_altermagnet": true, "largest_spin_moment_within_a_sphere_μB": 0.81, "wave_type": "d", "mean_splitting_in_the_top_1_eV_of_filled_states_eV": 0.039, "mean_splitting_in_the_bottom_1_eV_of_empty_states_eV": 0.063, "largest_splitting_in_those_filled_states_eV": 0.171, "is_clearly_below_other_sorts_of_order": false, "best_other_order_less_best_altermagnet_meV_per_magnetic_atom": -0.2}, "structure": {"cell": {"a": 4.53, "c": 8.875}, "sites": [["Al", "2a", 0, 0, 0], ["Nb", "2a", 0, 0, 0.3392], ["V", "2a", 0, 0, 0.6703], ["O", "4c", 0.1903, 0.1903, 0.8354], ["O", "4c", 0.2026, 0.2026, 0.1603], ["O", "4c", 0.2044, 0.2044, 0.4982]], "relaxed_in": "r²SCAN+U (U = 1 eV on V)", "starting_structure": "a calculated one from the Alexandria database"}, "ground_state": {"method": "r²SCAN+U", "program": "dft", "energy_above_hull_meV_per_atom": 36, "magnetic_order": "antiferromagnetic"}, "notes_on_the_results": {"notes": ["In the calculated order, spins are parallel out to 4.53 Å, and opposed in all of the V–V pairs at 5.47 Å and in none at 6.41 Å. The real crystal's pattern can be another.", "It is an altermagnet, of d-wave type. No translation or inversion takes one spin's atoms to the other's, but a fourfold screw rotation does. So the two spins' bands are split, with a sign that changes across two surfaces through Γ. Of the orders that were searched, the best that isn't an altermagnet lies within 0.5 meV per V of it, which is too close to rank. That compares the best order of each sort on the structure and k-points of the search's rougher runs, and so leaves out what each gains by relaxing. An order that alternates from cell to cell is no altermagnet. For each of the 5 distinct ways to double the cell, the one that is most like this order was also run, with no atom moved from this order's own relaxed structure. The lowest of those, which alternates across the (111) planes, lies within 0.5 meV per V of it, which is too close to rank. The energy that is given for the best other order counts the lowest of the doubled cells too.", "The splittings leave out spin–orbit coupling, and are between each band and the same band of the other spin at its k-point. The largest splitting found in the top 1 eV of the filled states is 0.17 eV, between −0.25 and −0.08 eV from the valence top, at a point near k = (0.25, 0.25, 0). Bands are paired in order of energy, which understates a splitting where they cross. Here k is in the reciprocal axes of the conventional cell."]}, "run_times": {"this_property": ["r²SCAN+U single point (18 atoms, 128 k-points, spin-polarised): 38 s on 4 vCPUs (AMD EPYC).", "r²SCAN+U single point, 5 runs (36 atoms, 64 k-points, spin-polarised): 18 to 53 s each on 16 vCPUs, summing to 3.2 min.", "Together these used 53 vCPU-minutes."]}}